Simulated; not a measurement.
{"material": "amorphous Mo₇₉W₂₁", "nominal_atomic_percent": {"Mo": 79.0, "W": 21.0}, "how_its_cells_were_made": "The learned potential PET-MAD-S 1.6 cooled 6 melts of about 100 atoms (starting temperature 2300 to 2700 K) at 19 to 64 K/ps, with its pressure corrected to DFT's, to 45% of their starting temperature, and then to 300 K in a few ps. VASP, in r²SCAN at one k-point, without spin, then relaxed each glass's atoms and volume at 0 K. So fast a quench leaves more disorder than a real glass has, and the composition may really crystallise or unmix.", "remarks": ["Some of these results are doubtful; see the notes after them."], "cells": 5, "density": {"method": "The volume that VASP's r²SCAN gave after the learned potential's quench.", "known_error": "Against 31 measured amorphous metals it was 3% high on average, and its root-mean-square error in a change was 9%.", "g_per_cm3": 11.8}, "resistivity": {"method": "Calculated by the Kubo–Greenwood formula, in r²SCAN without spin, by our plane-wave PAW DFT code, at 500 eV on a shifted 3×3×3 mesh. The formula's delta function is broadened to a half-width of 0.1 eV at 1/e of its height. The cells' conductivities are averaged over the axes and then over the cells. The structure is VASP's relaxed one, with no thermal motion, so the temperature enters only by the Fermi function. Spin–orbit coupling, localisation beyond the cell, and a real sample's impurities, voids and surfaces are left out.", "known_error": "It narrowly missed our bar on 93 measured amorphous metals with under 40% of Mn, Fe and Co. It was about 10% low on average, and the root-mean-square error of the logarithm was 26% (32% among films), against 53% for one constant. By a split made afterwards, the 71 that are based on transition metals give 21% against 28%, with 83% of clearly different pairs in the right order, where our bar is 85%. All ten that measure over 300 µΩ cm came out at 0.4 to 0.7 of that. Only one of the 93 held nitrogen, and none was a boride or phosphide of an early transition metal.", "numerical_tests": "In tests on other cells, a 4×4×4 mesh moved seven resistivities by −2 to +7%. In PBEsol, 200 atoms moved three glasses' by about 1%, and raised a better conductor's by 19%. Our own sum on VASP's matrix elements agreed within 3% in three cells, in r²SCAN and PBEsol.", "cautions": ["Some of these results are doubtful; see the notes after them."], "at_300_k_microohm_cm": 101.0, "its_standard_error_over_the_cells": 1.0, "by_cell_microohm_cm": {"1": 105.0, "2": 102.0, "3": 99.6, "4": 97.4, "5": 104.0}, "at_other_broadenings_microohm_cm": {"0.05 eV": 105.0, "0.2 eV": 101.0, "0.4 eV": 101.0}, "notes_on_the_results": {"cautions": ["In cells 2 and 4, Bragg reflections are stronger than in most of our glasses, and such partial order can lower the resistivity.", "Among the checked alloys that were calculated at 100 to 200 µΩ cm, one constant did as well as this method (22%), so a small difference from another such alloy may not be real."]}}, "thermal_conductivity": {"method": "The electrons' part is from the same Kubo–Greenwood sums, in r²SCAN without spin, by our plane-wave PAW DFT code. The vibrations' part is by the harmonic theory of Allen and Feldman, in r²SCAN without spin, by our plane-wave PAW DFT code. That relaxed the atoms of cells 1 and 2 again, and found the force constants by perturbation theory, at 500 eV and Γ with the levels smeared by 0.2 eV. They were interpolated to 4×4×4 wavevectors, and the theory's delta function was given a standard deviation of 0.52 to 0.54 meV. The structure is frozen at every temperature. Anharmonicity and the long free paths of sound waves are left out.", "known_error": "It failed our check on 17 totals from laboratories, with a root-mean-square error of the logarithm of 44%, against 42% for a guess from one resistivity for all. Without one paper's three Fe–Sn films, whose values are indirect, those are 27 and 39%. By a split made afterwards, the seven non-magnetic ones, all bulk glasses of Zr or Pd, give 9 and 15%, but are too few to judge by. The electrons' part has the resistivity's error. In five non-magnetic glasses the vibrations' part was 0.4 to 0.8 of what the measured total leaves after the Wiedemann–Franz law. Only room temperature was compared.", "total_at_300_k_w_per_m_k": 7.94, "electrons_part_at_300_k_w_per_m_k": 7.22, "their_lorenz_number_v2_per_k2": 2.44e-08, "vibrations_part_at_300_k_w_per_m_k": 0.72, "total_by_temperature_w_per_m_k": {"100 K": 2.96, "150 K": 4.25, "200 K": 5.5, "250 K": 6.72, "300 K": 7.94, "400 K": 10.4, "500 K": 12.8, "600 K": 15.2}}, "thermopower": {"method": "The same Kubo–Greenwood sums, in r²SCAN without spin, by our plane-wave PAW DFT code.", "known_error": "It isn't converged in the mesh or the broadening, and halving or doubling that flipped its sign in about a third of 270 alloys. In three papers' nine glasses, eight of them based on Ca or Ga, its sign was right, and its root-mean-square error was 4 µV/K, against 6 for guessing zero. It didn't follow their changes with composition.", "at_300_k_microvolt_per_k": 1.6, "its_standard_error_over_the_cells": 0.9, "at_other_broadenings_microvolt_per_k": {"0.05 eV": 4.9, "0.2 eV": 0.5}}, "density_of_states": {"method": "Our sums over the same levels, in r²SCAN without spin, by our plane-wave PAW DFT code, each broadened by exp(−x²/s²) with s = 0.15 eV, and counting both spins.", "known_error": "It wasn't checked against measurements. A measured Sommerfeld coefficient is larger than the bare one, by the electrons' coupling to vibrations and spins.", "at_the_fermi_level_per_ev_and_atom": 0.82, "bare_sommerfeld_coefficient_mj_per_k2_and_mole_of_atoms": 1.9, "by_depth_below_the_fermi_level_per_ev_and_atom": {"0.5 eV": 0.9, "1 eV": 1.02, "1.5 eV": 1.1, "2 eV": 1.2, "2.5 eV": 1.35, "3 eV": 1.4, "3.5 eV": 1.08, "4 eV": 0.91, "4.5 eV": 1.21, "5 eV": 0.85, "5.5 eV": 0.24, "6 eV": 0.14, "6.5 eV": 0.1, "7 eV": 0.06, "7.5 eV": 0.05, "8 eV": 0.0}}, "thermodynamics": {"method": "Our harmonic sums over the modes of cells 1 and 2, in r²SCAN without spin, by our plane-wave PAW DFT code, at constant volume and with no part for electrons or spins.", "known_error": "They weren't checked against measurements. They leave out anharmonicity, expansion, the glass transition and the configurational entropy.", "heat_capacity_j_per_g_k": {"100 K": 0.142, "150 K": 0.177, "200 K": 0.193, "250 K": 0.202, "300 K": 0.206, "400 K": 0.211, "500 K": 0.214, "600 K": 0.215}, "vibrational_entropy_at_300_k_j_per_k_and_mole_of_atoms": 34.4, "zero_point_energy_mev_per_atom": 29.8}, "notes_on_the_results": {"remarks": ["3 of the 6 melts showed Bragg peaks at first, and ended amorphous only when cooled again, faster.", "1 of the 6 melts ended with crystallites or stacked layers, and is left out."]}, "run_times": ["r²SCAN ground state and Kubo–Greenwood sums in our DFT code, 5 runs (100 atoms): 300 to 358 s each on 16 vCPUs (AMD EPYC).", "r²SCAN relaxation, perturbation theory and Allen–Feldman sums in our DFT code, 2 runs (100 atoms): 845 to 907 s each on 16 vCPUs (AMD EPYC)."]}